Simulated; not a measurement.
{"formula": "CuTa2S6", "space_group": "C2/m", "property": "one free layer's structure and bands, and the energy to peel it off the crystal", "method": {"name": "r²SCAN+rVV10", "program": "dft", "known_error": "Layers with moments or a Hubbard U are all but untested against measurement, and in our tests of r²SCAN+rVV10 on others its exfoliation energies lay within the wide scatter of measurements for three crystals and 35% under the one measurement for a fourth, and of gapless layers only graphene has been compared, whose work function it put 0.3 eV too low."}, "notes": ["The layer's values leave out spin–orbit coupling.", "The free layer keeps the order of spins that it has within the crystal, and no other was tried.", "r²SCAN can give a metal moments that the real one lacks, so the layer's may be false, and so may the bands that it has with them.", "The shortest contact between the crystal's layers is S–S.", "The layer was relaxed with about 14 Å of vacuum between its images, keeping its symmetry, and wasn't tested for distortions or unstable vibrations. Its cell is converged to about 0.3% by its stress, with any steps made between relaxations in fixed cells.", "The space group and the ground state are the bulk crystal's, as are the sizes of the errors in the later notes, though their warnings about the method hold for the layer too."], "caution": "The crystal's structure or ground state is in some doubt; see the notes after the results.", "values": {"exfoliation_energy_meV_per_Å2": 21.3, "exfoliation_energy_meV_per_atom": 70, "layer_band_gap_eV": 0.0, "layer_states_at_fermi_level_per_eV_per_atom": 0.46, "layer_work_function_eV": 5.72, "layer_magnetic_order": "antiferromagnetic", "layer_thickness_between_outermost_nuclei_Å": 3.63, "layer_strain_when_freed_percent": {"least": -0.5, "greatest": 0.0}, "layer_spacing_in_the_crystal_Å": 5.92, "shortest_contact_between_layers_Å": 3.43}, "structure": {"free_layer": {"layer_group_in_its_standard_setting": "c2/m11", "cell": {"a": 6.55, "b": 9.099, "gamma": 100.32}, "columns": ["element", "x", "y", "height_Å", "moment_within_its_sphere_μB"], "atoms": [["Cu", 0.0, 0.0, 0.0, 0.14], ["Cu", 0.5, 0.0, 0.0, -0.14], ["Ta", 0.1747, 0.6998, -0.486, 0.0], ["Ta", 0.6747, 0.6998, -0.486, 0.0], ["Ta", 0.3253, 0.3002, 0.486, 0.0], ["Ta", 0.8253, 0.3002, 0.486, 0.0], ["S", 0.461, 0.8457, -1.813, -0.04], ["S", 0.961, 0.8457, -1.813, 0.04], ["S", 0.3783, 0.5134, -1.31, 0.0], ["S", 0.8783, 0.5134, -1.31, 0.0], ["S", 0.0532, 0.2115, -1.218, 0.04], ["S", 0.5532, 0.2115, -1.218, -0.04], ["S", 0.4468, 0.7884, 1.218, -0.04], ["S", 0.9468, 0.7884, 1.218, 0.04], ["S", 0.1217, 0.4866, 1.31, 0.0], ["S", 0.6217, 0.4866, 1.31, 0.0], ["S", 0.039, 0.1543, 1.813, 0.04], ["S", 0.539, 0.1543, 1.813, -0.04]], "relaxed_in": "r²SCAN+rVV10"}, "bulk_crystal": {"cell": {"a": 11.985, "b": 3.276, "c": 10.026, "beta": 117.48}, "sites": [["Cu", "2a", 0, 0, 0], ["Ta", "4i", 0.3137, 0, 0.7068], ["S", "4i", 0.0123, 0, 0.2324], ["S", "4i", 0.214, 0, 0.1256], ["S", "4i", 0.3422, 0, 0.4636]], "relaxed_in": "r²SCAN+rVV10", "starting_structure": "a calculated one from the Alexandria database"}}, "ground_state": {"method": "r²SCAN+rVV10", "program": "dft", "energy_above_hull_meV_per_atom": 70, "magnetic_order": "antiferromagnetic"}, "notes_on_the_results": {"notes": ["The cell given is the layer's magnetic one, with 2 times the area of its chemical cell.", "The remaining notes are on the crystal's structure and ground state.", "Only some starts reach its moments, and DFT often gives such a metal moments that the real one lacks, so this one's may not be real."]}, "run_times": {"this_property": ["r²SCAN+rVV10 single point, 12 runs (18 atoms, spin-polarised): from 27 s (54 k-points, cell with vacuum) to 3.6 min (594 k-points) on 16 vCPUs (AMD EPYC), summing to 18 min.", "r²SCAN+rVV10 relaxation in a fixed cell, 5 runs (18 atoms, 54 k-points, spin-polarised, cell with vacuum): from 34 s to 48 s (both of those: 4 steps) on 16 vCPUs (AMD EPYC), summing to 3.5 min.", "r²SCAN+rVV10 single point with band energies (18 atoms, 54 k-points, bands at 154 k-points, spin-polarised, cell with vacuum): 75 s on 16 vCPUs (AMD EPYC).", "Together these used 6.0 vCPU-hours."]}}